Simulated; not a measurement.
{"material": "amorphous Sc₀.₆Ta₀.₄O₁.₉ on 4H-SiC", "family": "amorphous insulators on GaN and silicon carbide", "design": {"channel": "4H-SiC", "host": "Sc", "guest": "Ta", "share": 0.4, "nitrogen": 0}, "what": "one cell of amorphous Sc₀.₆Ta₀.₄O₁.₉", "formula": "Sc22Ta14O68", "method": "Quenched from the melt with the learned potential PET-MAD, which also gave the vibrations, and relaxed with its cell in r²SCAN (our DFT code). The gap with vibrations is from one snapshot, so its difference from the gap at rest is noisy. A gap is at Γ. It passes over one filled level for every 20 anions, and up to as many empty ones that are spread over fewer than ten atoms. The optical permittivity is from r²SCAN in VASP.", "check_against_measurements": {"summary": "Barriers for holes were compared with 18 photoemission values from three groups, mostly of simple oxides on GaN. A change of insulator within one group's values was 0.63 eV off, against 1.03 eV for predicting no change, but among the metal oxides alone it was hardly better than predicting no change. Barriers for electrons failed the same check (1.6 eV off, no better than no change), and oxynitrides, the interface's own dipole and the other properties are unchecked.", "properties": {"barrier for holes": {"bar": "missed, with an error in a change of 0.63 eV, where 0.5 was allowed and predicting no change gives 1.03", "least_change_taken_as_resolved": "0.65 eV"}}, "failed": {"barrier for electrons": "an error in a change of 1.63 eV, against a bar of 0.50 and 1.60 for predicting no change"}}, "known_limit": "Against 12 measured cases on GaN and SiC, ten of this method's conduction edges were within about 0.8 eV, as often high as low. MgO's was about 3 eV too low, and that of an oxide of Al and Ti 1.5 eV too high. So a change in the barrier for electrons between insulators was no better than predicting none.", "caveats": ["By our own rule, a cell is partly crystallised if its cations' strongest Bragg peak is over half a perfect crystal's. Glassy ones have 0.15 to 0.4 of it, and some lie between.", "The hybrid's gaps of these glasses can miss those of real films by about 2 eV either way. Silica's is 9.9 eV against a measured 8.9 (Afanas'ev and Stesmans, 2000), and MgO's barriers on GaN are 2.3 eV for holes and 0.1 for electrons, against a measured 1.2 and 2.8 (Supardan and colleagues, 2019)."], "quench_ps": 13.8, "partly_crystallised": false, "density_g_cm3": 5.296, "optical_permittivity_zz": 3.88, "gap_ev": {"r2scan": 4.225, "hse06": 5.339, "dielectric_dependent_pbe0": 6.182, "dielectric_dependent_pbe0_with_vibrations": 5.627}, "cations": {"Sc": {"anions_around": 5.955, "median_bond_angstrom": 2.121}, "Ta": {"anions_around": 5.5, "median_bond_angstrom": 1.95}}, "largest_force_left_ev_angstrom": 0.037, "structure_from_learned_potential": {"lattice_angstrom": [[11.327, 0.0, 0.0], [0.0, 11.327, 0.0], [0.0, 0.0, 11.327]], "sites_fractional": [["O", 0.6852, 0.2348, 0.2551], ["O", 0.9957, 0.6256, 0.4677], ["Sc", 0.4505, 0.684, 0.8559], ["O", 0.1084, 0.7916, 0.6069], ["Sc", 0.8145, 0.1378, 0.6702], ["Ta", 0.3204, 0.4222, 0.8646], ["O", 0.271, 0.6669, 0.5268], ["O", 0.6763, 0.4233, 0.8917], ["Ta", 0.4788, 0.5731, 0.1198], ["O", 0.3616, 0.127, 0.3697], ["O", 0.8206, 0.2284, 0.4985], ["O", 0.5107, 0.9234, 0.4381], ["Ta", 0.7499, 0.1139, 0.1624], ["O", 0.3297, 0.5495, 0.1758], ["O", 0.734, 0.9047, 0.8563], ["Sc", 0.5909, 0.0381, 0.9047], ["Sc", 0.8082, 0.2979, 0.9395], ["O", 0.9958, 0.2547, 0.6625], ["Ta", 0.3896, 0.2625, 0.4754], ["O", 0.8836, 0.4171, 0.3392], ["Sc", 0.6589, 0.326, 0.5079], ["O", 0.7566, 0.63, 0.6276], ["Sc", 0.8633, 0.0002, 0.9534], ["Sc", 0.8588, 0.7217, 0.5016], ["O", 0.3346, 0.5572, 0.7683], ["Ta", 0.7243, 0.7797, 0.7463], ["O", 0.6488, 0.2038, 0.9986], ["O", 0.3904, 0.0492, 0.137], ["O", 0.7248, 0.7779, 0.3845], ["O", 0.4439, 0.8535, 0.2399], ["O", 0.8315, 0.1432, 0.8406], ["Ta", 0.9571, 0.2752, 0.4056], ["O", 0.0366, 0.1177, 0.4382], ["Sc", 0.1031, 0.8462, 0.9883], ["O", 0.1471, 0.1643, 0.0826], ["O", 0.0797, 0.3697, 0.4516], ["Ta", 0.5658, 0.779, 0.3602], ["Sc", 0.8908, 0.0009, 0.4465], ["O", 0.1967, 0.502, 0.9742], ["O", 0.5454, 0.173, 0.5074], ["O", 0.9921, 0.2271, 0.2494], ["Sc", 0.0201, 0.3186, 0.1012], ["Sc", 0.4773, 0.51, 0.4224], ["O", 0.9554, 0.0295, 0.629], ["Sc", 0.5389, 0.3393, 0.9714], ["O", 0.8712, 0.8204, 0.6632], ["O", 0.9846, 0.9352, 0.0842], ["Sc", 0.3354, 0.962, 0.7971], ["O", 0.6084, 0.6475, 0.7938], ["O", 0.2456, 0.9672, 0.9636], ["O", 0.4154, 0.9858, 0.6385], ["O", 0.4889, 0.3859, 0.5497], ["Ta", 0.7377, 0.5146, 0.7619], ["Sc", 0.2036, 0.6573, 0.6892], ["O", 0.3526, 0.2955, 0.0188], ["O", 0.2506, 0.7504, 0.0569], ["O", 0.8468, 0.3788, 0.093], ["O", 0.8795, 0.1493, 0.0665], ["O", 0.1922, 0.9713, 0.2417], ["Ta", 0.0444, 0.3621, 0.7767], ["O", 0.6879, 0.993, 0.0667], ["O", 0.5024, 0.6896, 0.4828], ["O", 0.7232, 0.3874, 0.6577], ["Ta", 0.0308, 0.8958, 0.7078], ["Sc", 0.3891, 0.8654, 0.0596], ["O", 0.1395, 0.6569, 0.2781], ["O", 0.7384, 0.0157, 0.5402], ["O", 0.4427, 0.5167, 0.9601], ["O", 0.3624, 0.3829, 0.3682], ["O", 0.6372, 0.446, 0.384], ["Sc", 0.1193, 0.1354, 0.5977], ["O", 0.4732, 0.8879, 0.8997], ["Sc", 0.0406, 0.056, 0.193], ["Sc", 0.0443, 0.5118, 0.3489], ["O", 0.4963, 0.7171, 0.0384], ["Sc", 0.9885, 0.6152, 0.876], ["O", 0.4116, 0.1052, 0.8909], ["Sc", 0.1304, 0.7566, 0.4314], ["O", 0.9988, 0.9432, 0.8647], ["O", 0.5435, 0.6354, 0.2678], ["O", 0.5844, 0.4415, 0.1271], ["Ta", 0.1698, 0.6011, 0.1145], ["O", 0.968, 0.852, 0.427], ["O", 0.1704, 0.0009, 0.7043], ["Ta", 0.3386, 0.9744, 0.3139], ["O", 0.2749, 0.8844, 0.439], ["O", 0.2643, 0.2321, 0.5721], ["O", 0.0879, 0.752, 0.8204], ["O", 0.6273, 0.0918, 0.7299], ["O", 0.8239, 0.6624, 0.8452], ["O", 0.6072, 0.8492, 0.6498], ["O", 0.8442, 0.0381, 0.2762], ["Sc", 0.7309, 0.4016, 0.2303], ["O", 0.0038, 0.3018, 0.9244], ["O", 0.2036, 0.3163, 0.7971], ["Sc", 0.3855, 0.8081, 0.5644], ["O", 0.0338, 0.6739, 0.0376], ["O", 0.0857, 0.523, 0.742], ["O", 0.8893, 0.4497, 0.8158], ["Ta", 0.3048, 0.1341, 0.0245], ["O", 0.4515, 0.3409, 0.8169], ["O", 0.0836, 0.4628, 0.1769], ["Ta", 0.5747, 0.0208, 0.5878], ["O", 0.338, 0.782, 0.7381]]}, "structure_after_r2scan": {"lattice_angstrom": [[11.095, -0.117, -0.174], [-0.117, 11.197, -0.001], [-0.174, -0.001, 11.64]], "sites_fractional": [["O", 0.6827, 0.2318, 0.2427], ["O", 0.992, 0.6248, 0.4571], ["Sc", 0.4496, 0.689, 0.8597], ["O", 0.0939, 0.7849, 0.6084], ["Sc", 0.8159, 0.1447, 0.6732], ["Ta", 0.3159, 0.4235, 0.8702], ["O", 0.2637, 0.6707, 0.5302], ["O", 0.6743, 0.4229, 0.8886], ["Ta", 0.4854, 0.5797, 0.1195], ["O", 0.3599, 0.1301, 0.3692], ["O", 0.8233, 0.2272, 0.4884], ["O", 0.5084, 0.9276, 0.4394], ["Ta", 0.7478, 0.1111, 0.1551], ["O", 0.3332, 0.5532, 0.1728], ["O", 0.7296, 0.898, 0.8533], ["Sc", 0.5931, 0.043, 0.9004], ["Sc", 0.8098, 0.2972, 0.9403], ["O", 0.9895, 0.2526, 0.6685], ["Ta", 0.3884, 0.266, 0.4748], ["O", 0.8914, 0.4151, 0.3312], ["Sc", 0.6675, 0.3305, 0.5097], ["O", 0.7483, 0.6205, 0.6263], ["Sc", 0.8626, 0.995, 0.9516], ["Sc", 0.8582, 0.7188, 0.5061], ["O", 0.3291, 0.5607, 0.7773], ["Ta", 0.7176, 0.7768, 0.7422], ["O", 0.6507, 0.2043, 0.9992], ["O", 0.3908, 0.0536, 0.1379], ["O", 0.7258, 0.7893, 0.3948], ["O", 0.4458, 0.858, 0.2413], ["O", 0.8262, 0.1388, 0.8425], ["Ta", 0.9629, 0.2721, 0.3998], ["O", 0.0373, 0.117, 0.4458], ["Sc", 0.1042, 0.8463, 0.985], ["O", 0.1483, 0.1595, 0.0826], ["O", 0.0846, 0.37, 0.4549], ["Ta", 0.5644, 0.7837, 0.3615], ["Sc", 0.8822, 0.0036, 0.4471], ["O", 0.1786, 0.5049, 0.9725], ["O", 0.546, 0.1779, 0.5096], ["O", 0.0051, 0.2243, 0.2498], ["Sc", 0.027, 0.3152, 0.1016], ["Sc", 0.4847, 0.5102, 0.4125], ["O", 0.9541, 0.0294, 0.6308], ["Sc", 0.5389, 0.3418, 0.9734], ["O", 0.8628, 0.8201, 0.6611], ["O", 0.9836, 0.9308, 0.0779], ["Sc", 0.3372, 0.9626, 0.7949], ["O", 0.6054, 0.6442, 0.7928], ["O", 0.2474, 0.9705, 0.9593], ["O", 0.4087, 0.988, 0.6367], ["O", 0.4956, 0.3935, 0.5435], ["Ta", 0.7395, 0.5109, 0.7625], ["Sc", 0.1998, 0.6567, 0.6882], ["O", 0.3506, 0.2996, 0.0163], ["O", 0.2561, 0.7538, 0.0566], ["O", 0.8504, 0.3743, 0.0929], ["O", 0.8835, 0.1432, 0.0675], ["O", 0.1888, 0.9672, 0.2421], ["Ta", 0.0415, 0.3569, 0.7843], ["O", 0.6825, 0.9878, 0.0609], ["O", 0.4973, 0.689, 0.4749], ["O", 0.7368, 0.3713, 0.6656], ["Ta", 0.0279, 0.8942, 0.7091], ["Sc", 0.3969, 0.8709, 0.0601], ["O", 0.1414, 0.6641, 0.2756], ["O", 0.7356, 0.0192, 0.5467], ["O", 0.4387, 0.5223, 0.9652], ["O", 0.357, 0.3858, 0.3684], ["O", 0.6449, 0.4421, 0.3791], ["Sc", 0.1175, 0.1375, 0.6039], ["O", 0.4717, 0.8852, 0.8985], ["Sc", 0.0358, 0.0513, 0.1903], ["Sc", 0.0541, 0.5112, 0.3485], ["O", 0.5078, 0.7241, 0.0414], ["Sc", 0.9997, 0.6085, 0.8801], ["O", 0.4183, 0.1076, 0.8948], ["Sc", 0.1248, 0.7618, 0.4326], ["O", 0.9933, 0.936, 0.862], ["O", 0.5514, 0.6385, 0.2682], ["O", 0.5907, 0.4472, 0.1228], ["Ta", 0.1687, 0.6045, 0.1183], ["O", 0.9644, 0.8557, 0.4327], ["O", 0.17, 0.0008, 0.7089], ["Ta", 0.3379, 0.9743, 0.3161], ["O", 0.2739, 0.8863, 0.439], ["O", 0.2672, 0.2344, 0.5731], ["O", 0.0948, 0.7502, 0.8214], ["O", 0.6235, 0.0941, 0.7291], ["O", 0.8304, 0.657, 0.834], ["O", 0.5959, 0.8466, 0.6477], ["O", 0.8434, 0.0374, 0.2724], ["Sc", 0.7356, 0.4004, 0.2275], ["O", 0.005, 0.2931, 0.9287], ["O", 0.2022, 0.3068, 0.8028], ["Sc", 0.3874, 0.8066, 0.5662], ["O", 0.0321, 0.678, 0.0386], ["O", 0.0834, 0.5171, 0.7409], ["O", 0.8904, 0.4446, 0.8279], ["Ta", 0.3043, 0.133, 0.0235], ["O", 0.4476, 0.3477, 0.8203], ["O", 0.0898, 0.4625, 0.1811], ["Ta", 0.5701, 0.0247, 0.589], ["O", 0.3391, 0.7832, 0.7349]]}, "run_times": ["r²SCAN and HSE06 on the channel's crystal in our DFT code (8 atoms): 8 s on 16 vCPUs (Intel Xeon).", "melt, quench and vibrations of the glass with PET-MAD, 6 runs (104 atoms): 848 to 2,731 s each on 4 vCPUs (AMD EPYC, Intel Xeon).", "r²SCAN relaxation of the glass in our DFT code, 6 runs (104 atoms): 116 to 658 s each on 16 vCPUs (AMD EPYC, Intel Xeon).", "levels of the glass in our DFT code, once with HSE06 and twice with dielectric-dependent PBE0, 6 runs (104 atoms): 251 to 586 s each on 16 vCPUs (AMD EPYC, Intel Xeon).", "melt and quench of the insulator on the channel with PET-MAD, 10 runs (273 atoms): 531 to 1,534 s each on 16 vCPUs (AMD EPYC, Intel Xeon).", "r²SCAN relaxation of the stack in our DFT code, 10 runs (369 atoms): 210 to 668 s each on 16 vCPUs (Intel Xeon)."]}